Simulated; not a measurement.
{"formula": "Sr2RhPuO6", "space_group": "P2_1/c", "property": "effective masses", "method": {"name": "r²SCAN without spin–orbit coupling or phonons, as the bare bands' conductivity masses, averaged over each edge's carriers at 300 K", "program": "The DFT code and BoltzTraP2 26.3.1"}, "notes": ["A carrier's mass is the harmonic mean over directions.", "The distance to the next band is the least at one k-point, among the states within 0.1 eV of the edge.", "A density-of-states mass is that of one band with both spins which would hold as many carriers.", "The moments are held in their order, which a real crystal may have lost at 300 K. Another order, even of nearly the same energy, can halve or double a heavy mass.", "In reality an actinide's 5f bands are much changed by spin–orbit coupling and by correlation, which are left out, so the figures for any edge that is made of them are only a rough guide.", "Coordinates of k are in the reciprocal axes of the conventional cell.", "The remaining notes are on the crystal's structure and ground state.", "A partly filled 5f shell has several states in r²SCAN, and a calculation can end in one that is up to 0.1 eV per atom above the lowest, with another gap and another ranking of the magnetic orders.", "r²SCAN puts the filled 5f levels of plutonium too high and the empty ones too low, so the real gap may be much wider than r²SCAN's, as it was by 1.5 to 2 eV in our tests of three dioxides.", "r²SCAN can choose the wrong magnetic order, or give one to a crystal that really has none."], "caution": "Some of these results are doubtful; see the notes after them.", "structure": {"cell": {"a": 5.783, "b": 5.804, "c": 9.895, "beta": 125.06}, "sites": [["Sr", "4e", 0.2375, 0.0331, 0.7472], ["Rh", "2a", 0, 0, 0], ["Pu", "2d", 0.5, 0, 0.5], ["O", "4e", 0.1698, 0.222, 0.4603], ["O", "4e", 0.234, 0.7149, 0.4589], ["O", "4e", 0.3211, 0.0185, 0.2443]], "relaxed_in": "r²SCAN", "starting_structure": "a calculated one from the Alexandria database"}, "values": {"electron_mass_mₑ": 8.2, "electron_masses_by_direction_mₑ": {"at 9° from the normal to the ab plane": 4.3, "along b": 12, "at 9° from a": 21}, "electron_density_of_states_mass_mₑ": 7.1, "effective_density_of_conduction_states_at_300_K_per_cm3": 4.7e+20, "conduction_bottom_at": "near k = (0.39, 0.02, −0.31)", "distance_to_the_next_conduction_band_of_its_spin_eV": 0.0, "distance_to_the_conduction_bottom_of_the_other_spin_eV": 0.81, "hole_mass_mₑ": 3.4, "hole_masses_by_direction_mₑ": {"at 18° from a": 2.1, "along b": 4.1, "at 18° from the normal to the ab plane": 6.5}, "hole_density_of_states_mass_mₑ": 2.5, "effective_density_of_valence_states_at_300_K_per_cm3": 9.8e+19, "valence_top_at": "zone-boundary point k = (0.5, 0, 0)", "distance_to_the_next_valence_band_of_its_spin_eV": 0.0, "distance_to_the_valence_top_of_the_other_spin_eV": 0.2}, "ground_state": {"method": "r²SCAN", "program": "dft", "energy_above_hull_meV_per_atom": 0, "magnetic_order": "ferromagnetic"}, "notes_on_the_results": {"notes": ["HSE06 puts the conduction bottom at Γ, so the electrons' masses may differ from these.", "HSE06 puts the valence top at zone-boundary point k = (0.5, 0.5, −0.5), so the holes' masses may differ from these.", "The gap of these bands, 0.59 eV, is well under HSE06's, 1.87, so their edges may be other states than the real ones, or have other shapes.", "The remaining notes are on the crystal's structure and ground state.", "The ground state's moments on plutonium are the spins alone, without the orbital moments that spin–orbit coupling brings. The real moments on plutonium, and their order, may be quite different, or they may vanish."], "on_the_method": {"known_error": "We have no test on magnets or on bands as narrow as its electrons' and holes', whose masses depend strongly on the functional, and whose real carriers often hop as small polarons."}}, "run_times": {"this_property": ["r²SCAN single point with band energies, 6 runs (20 atoms, 192 k-points, spin-polarised): from 96 s (bands at 63 k-points) to 4.8 min (bands at 320 k-points) on 16 vCPUs (Intel Xeon), summing to 16 min.", "BoltzTraP2, band interpolation and Boltzmann transport (20 atoms, 15 bands, 506 irreducible k-points): 6 s on 4 vCPUs (AMD EPYC).", "Together these used 4.4 vCPU-hours."]}}